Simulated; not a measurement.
{"formula": "CaAlSi2", "space_group": "P-3m1", "property": "electric field gradients and quadrupole couplings", "method": {"name": "r²SCAN", "program": "dft", "known_error": "In our tests on 74 crystals, 83 quadrupole couplings of various elements lay typically 10% from the measured ones, and within 25% four times in five, though small ones can be far off."}, "notes": ["The gradients are for atoms at rest. Vzz is the tensor's principal value of largest size. A coupling is the size of eQVzz/h, for the isotope's tabulated quadrupole moment Q (Stone, IAEA, INDC(NDS)-0833, 2021). A site's number counts its element's sites in the structure's order."], "caution": "Some of these results are doubtful; see the notes after them.", "structure": {"cell": {"a": 4.055, "c": 11.838}, "sites": [["Ca", "2c", 0, 0, 0.1983], ["Al", "2d", "1/3", "2/3", 0.4235], ["Si", "2d", "1/3", "2/3", 0.0315], ["Si", "2d", "1/3", "2/3", 0.6421]], "relaxed_in": "r²SCAN", "starting_structure": "a calculated one, made by putting other elements into a structure from the Materials Project or the Crystallography Open Database and relaxing it with the learned potential PET-OMat"}, "values": {"sites": {"Ca": {"Vzz_1e21_V_per_m2": 0.6, "asymmetry": 0.0, "isotope": "43Ca", "quadrupole_coupling_size_MHz": 0.59, "highest_NQR_line_MHz": 0.126}, "Al": {"Vzz_1e21_V_per_m2": 0.83, "asymmetry": 0.0, "Vzz_axis": "along c (towards a neighbouring Si)", "isotope": "27Al", "quadrupole_coupling_size_MHz": 2.93, "highest_NQR_line_MHz": 0.88}, "Si1": {"Vzz_1e21_V_per_m2": -2.66, "asymmetry": 0.0}, "Si2": {"Vzz_1e21_V_per_m2": 0.87, "asymmetry": 0.0}}}, "ground_state": {"method": "r²SCAN", "program": "dft", "energy_above_hull_meV_per_atom": 25, "magnetic_order": "none"}, "notes_on_the_results": {"notes": ["By Löwdin's projections, Al's p orbital along the axis of Vzz holds 0.65 electrons, and the two across it 0.65 each on average. These counts move charge from anions to cations, so they compare only between sites with like neighbours, and to about 0.03 electron. In our tests an imbalance of under 0.2 electron followed the gradient poorly.", "At Ca, Si1 and Si2, a coarser mesh of k-points may change the gradient by up to a quarter, or by 0.04 × 10²¹ V/m² where it is small."]}, "run_times": {"this_property": ["r²SCAN single point with electric field gradients, 2 runs (8 atoms): 6 s (2,800 k-points) and 6 s (1,458 k-points) on 16 vCPUs (AMD EPYC).", "r²SCAN single point (8 atoms, 576 k-points): 9 s on 4 vCPUs (AMD EPYC).", "Together these used 3.8 vCPU-minutes."]}}